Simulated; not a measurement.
{"formula": "Rb2Ni3Se4", "space_group": "Fmmm", "property": "refractive index and optical absorption", "method": {"name": "r²SCAN+rVV10 by independent particles, moved to HSE06's gap, without excitons, local fields, phonons or spin–orbit coupling", "program": "dft"}, "notes": ["The onsets share the error of HSE06's gap. In our tests on eight compounds of Cr, Fe, Co or Ni without moments, HSE06's gap was always wider than the measured one, by 0.5 to 2.3 eV, about as much as it lay above plain r²SCAN's.", "Coordinates of k are in the reciprocal axes of the conventional cell."], "caution": "Some of these results are doubtful; see the notes after them.", "structure": {"cell": {"a": 6.081, "b": 10.407, "c": 13.645}, "sites": [["Rb", "8i", 0, 0, 0.3452], ["Ni", "4a", 0, 0, 0], ["Ni", "8e", 0.25, 0.25, 0], ["Se", "16m", 0, 0.1672, 0.1122]], "relaxed_in": "r²SCAN+rVV10", "starting_structure": "a calculated one from the Open Quantum Materials Database"}, "values": {"refractive_index_at_long_wavelengths": 2.57, "electronic_permittivity": 6.61, "refractive_index_at_589_nm": 3.01, "refractive_index_at_589_nm_by_polarisation": {"along a": 2.97, "along b": 2.99, "along c": 3.06}, "birefringence_at_long_wavelengths": 0.109, "birefringence_at_589_nm": 0.096, "abbe_number": null, "onset_of_direct_absorption_at_1_per_μm_eV": 2.2, "onset_above_band_gap_eV": 0.46, "onset_of_direct_absorption_at_10_per_μm_eV": 2.55, "direct_absorption_at_589_nm_per_μm": 0.3, "efficiency_of_an_ideal_solar_cell_0.5_μm_thick_by_direct_absorption_percent": 14.6}, "ground_state": {"method": "r²SCAN+rVV10", "program": "dft", "energy_above_hull_meV_per_atom": 0, "magnetic_order": "none"}, "notes_on_the_results": {"notes": ["The shift to HSE06's gap, of 1.21 eV, is probably set by d or f levels. It would then be false for the other transitions, and this spectrum far from the real one.", "Every transition is moved up by 1.21 eV, which makes the least direct gap 2.08 eV, as in HSE06. The band gap in HSE06 is 1.74 eV, and without phonons nothing is absorbed between the two.", "The transition across r²SCAN+rVV10's least direct gap, at a point near k = (0.53, 0, 0.99), is forbidden or nearly so: its Kane energy 2|p|²/m is under 0.01 eV. The first transition at that point whose mean Kane energy is 1 eV or more lies 1.50 eV higher.", "Some polarisation reaches 1 per μm at 2.12 eV, and at 2.80 eV all of them do, a spread of 0.68 eV. By axis, it is first reached at 2.76 eV along a, 2.34 eV along b and 2.12 eV along c.", "Up to 9 eV, the mean ε₂, smoothed by 0.1 eV, has 6 peaks, of which the lowest in energy and the most prominent are 9.5 at 3.1 eV, 9.9 at 3.5 eV, 7.3 at 5.3 eV and 6.1 at 6.3 eV.", "Light of 589 nm lies above the direct gap, so the index there is the real part of a complex one, which we haven't tested and which can change fast with the wavelength. The mean index rises by 0.5614 from 656 to 486 nm, for an Abbe number of 3.6, which doesn't count, since the crystal absorbs at or near those wavelengths.", "Sunlight (AM1.5G) offers 21.3 mA/cm² above the band gap of 1.74 eV, of which a film 500 nm thick on a mirror, with no reflection at its front, absorbs 11.1 by direct transitions. With only the radiative loss of a perfect absorber with that gap, a film's efficiency would be 14.6%. With so indirect a gap a real film also absorbs with a phonon's help, as silicon does, and could be far more efficient. That is as uncertain as the absorption near the edge.", "The shift exceeds the gap that it corrects, so the strength of the absorption near the edge is uncertain.", "The remaining notes are on the crystal's structure and ground state.", "At its size, the gap in r²SCAN+rVV10 is typically 20 to 40% too narrow, by our tests, and can be under half the real one."], "on_the_method": {"known_error": "In our test on pyrite, in which so large a shift was set by d levels, this method put the edge of absorption over 1 eV too high."}}, "run_times": {"this_property": ["HSE06 single point with band energies (9 atoms, 84 k-points, bands at 8 k-points): 20 s on 16 vCPUs (AMD EPYC).", "r²SCAN+rVV10 single point with independent-particle optics (9 atoms, 189 k-points, 124 bands, k·p interpolation between the k-points): 2.5 min on 4 vCPUs (Intel Xeon).", "r²SCAN+rVV10 single point with independent-particle optics (9 atoms, 189 k-points, 1 k-point for the optics, 29 empty bands): 65 s on 4 vCPUs (Intel Xeon).", "Together these used 20 vCPU-minutes."]}}